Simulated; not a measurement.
{"formula": "MgMo3S4", "space_group": "P-1", "property": "point defect", "of": {"defect": "interstitial H"}, "method": {"name": "r²SCAN supercell at one k-point, searched from several starting structures in PBEsol, corrected for its size, and set against HSE06's band edges", "program": "VASP 6.6.1, with our DFT code for the band edges and the permittivity, and pydefect 0.10.1 for the correction", "known_error": "Hydrogen's levels were 0.07 eV from measured ones on average in eight semiconductors; formation energies were 0.5 eV off for Schottky and Frenkel pairs, nearly all in halides, and a like calculation of neutral oxygen vacancies was 0.8 eV off."}, "notes": ["Charges from +1 to −1 were calculated, in a supercell of 48 atoms whose images lie 9.5 Å apart. There, at one mean-value k-point, away from Γ, VASP relaxed 13 defect structures with PBEsol, and then, with r²SCAN, the best at each charge that the defect held. A relaxation stops, often at its first step in the second functional, once it is predicted to gain under 4 meV more in the first or 8 meV in the second, and that gain is counted. One that runs out of steps may have up to 50 meV left. The size correction (after Kumagai and Oba) uses a static permittivity of 15 to 26 by axis.", "H₂ is taken as no richer than at 1000 K and 1 bar, and all else is at 0 K. Steam and hydrogen's other gaseous compounds are counted only as solids at 0 K, so in a crystal that hydrogen reduces easily the true formation energy is higher.", "Only its likeliest places were calculated, so a lower one may have been missed. Only the nearest neighbours are listed, so longer bonds may be left out.", "The remaining notes are on the crystal's structure and ground state.", "The gap in r²SCAN is typically 20 to 30% too narrow, by our tests."], "caution": "The crystal's structure or ground state is in some doubt; see the notes after the results.", "values": {"host_band_gap_eV": 1.89, "stable_charges": [1, -1], "transition_levels": [{"charges": "+1/-1", "above_valence_band_eV": 1.56, "below_conduction_band_eV": 0.33}], "formation_energy_with_fermi_level_at_valence_band_top_eV": {"+1": 0.57, "0": 2.43, "-1": 3.7}, "formation_energy_with_fermi_level_in_mid_gap_eV": 1.52, "growth_for_these_energies": {"favours_the_defect": "most", "chemical_potentials_from_elements_at_0_K_eV": {"H": -0.71}, "in_equilibrium_with": ["H₂ gas at 1000 K and 1 bar"]}, "capture_of_a_carrier": {"charge_before": -1, "captures": "hole", "zero_phonon_line_eV": 1.27, "relaxation_energy_eV": 0.36, "mean_phonon_energy_meV": null, "huang_rhys_factor": null, "classical_barrier_to_nonradiative_capture_eV": null, "emission_peak_if_radiative_eV": 0.91, "emission_width_at_300_K_eV": 0.34}}, "structure": {"cell": {"a": 6.691, "b": 6.627, "c": 6.571, "alpha": 98.09, "beta": 90.94, "gamma": 100.07}, "sites": [["Mg", "2i", 0.1026, 0.291, -0.0169], ["Mo", "2i", 0.2359, 0.0313, 0.4164], ["Mo", "2i", 0.3962, 0.7282, 0.5411], ["Mo", "2i", 0.4562, 0.0957, 0.7694], ["S", "2i", 0.1128, 0.8767, 0.7312], ["S", "2i", 0.2101, 0.673, 0.2027], ["S", "2i", 0.2894, 0.3616, 0.636], ["S", "2i", 0.402, 0.2061, 0.1441]], "relaxed_in": "r²SCAN", "starting_structure": "a calculated one from the Materials Project"}, "ground_state": {"method": "r²SCAN", "program": "our DFT code", "energy_above_hull_meV_per_atom": 0, "magnetic_order": "none"}, "notes_on_the_results": {"notes": ["Aligned by the mean electrostatic potential, HSE06's valence-band top lies 0.37 eV below r²SCAN's, and its conduction-band bottom 0.19 eV above r²SCAN's, whose gap is 1.33 eV with the supercell's settings. Unless it is said below, a deep level stays put while those edges move, so its depth changes by that edge's shift.", "The level (+1/−1) takes more than one electron at once (negative U), and there the charge 0 lies 0.29 eV higher.", "At a charge of +1, it has 6 Mo at 1.88 to 1.93 Å. At a charge of −1, it has 1 Mo at 1.70 Å.", "At a charge of −1 the defect can capture a hole from the valence-band top, which frees 1.27 eV. The atoms then rearrange, by 5.8 amu^½ Å in mass-weighted distance, and give 0.36 eV to phonons, so the emission peaks at 0.91 eV. Of that relaxation, 0.05 eV is the correction for the cell's size, mostly for the ions' polarisation beyond it. The motion and its forces are only those within the cell. An atom moves by 1.5 Å or more, so that distance is too long if a like site lies nearer. By the forces that set off that motion, the phonons' mean energy is 32 meV, and so the Huang–Rhys factor is 11. That makes the band 0.25 eV wide at half its height in the cold, and 0.34 eV at 300 K. The two states' parabolas cross 0.57 eV up, which is the classical barrier to capture without light. Any error in HSE06's gap passes into these energies. This capture is at the level (0/−1), 1.27 eV above the valence-band top and 0.62 eV below the conduction-band bottom. That isn't among the levels above, since the state at a charge of 0 misses being stable by 0.29 eV where it comes nearest. In that state, with one unpaired electron and 57% of the atoms' spin on four Mo, it has 6 Mo at 1.88 to 1.93 Å. One pair of parabolas doesn't describe so long a move, so the phonons' energy, the Huang–Rhys factor and the barrier can't be trusted. In our tests in GaN, this method's emission peaks were 0.15 to 0.9 eV too low.", "The remaining notes are on the crystal's structure and ground state.", "The crystal's relaxation moved far from the starting structure."]}, "run_times": {"this_property": ["Our DFT code, r²SCAN single point (16 atoms, 36 k-points): 9 s on 4 vCPUs (AMD EPYC).", "Our DFT code, HSE06 single point with band energies (16 atoms, 60 k-points, bands at 10 k-points): 6.1 min on 16 vCPUs (Intel Xeon).", "Our DFT code, r²SCAN single point with band energies (16 atoms, 80 k-points, bands at 4 k-points): 5 s on 16 vCPUs (AMD EPYC).", "Our DFT code, r²SCAN DFPT Γ-point phonons, permittivity and Born charges with their ground state (16 atoms, 90 k-points, further k-points of its own for the field's response): 74 s on 16 vCPUs (AMD EPYC).", "pydefect, finite-size charge corrections, 14 runs: 2 to 3 s each on 4 vCPUs, summing to 36 s.", "Its runs, timed or not, include those on the perfect crystal, and any on an element, but not those behind its hull of competing phases."]}}